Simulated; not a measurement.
{"formula": "Gd2CuGa3", "space_group": "P3m1", "property": "orbital make-up of the electronic states", "method": {"name": "r²SCAN, with Löwdin's projections of the states", "program": "our DFT code", "known_error": "In our tests on 61 crystals, our DFT code and VASP agreed within 0.05 eV on a centre and 1 point on a share nine times in ten, but another choice of orbitals often changes a share by 10 to 60% of itself, and typically moves a centre by 0.1 eV, or by 0.3 for an early metal's d and 0.7 for a metal's p."}, "notes": ["Our DFT code projects the states on free atoms' orbitals, made orthogonal by Löwdin's method, and our own script averages over energy, so counts and shares are approximate.", "A shell's centre is the mean energy of the middle 80% of its filled states, over all its element's atoms, and its marks are the means around their 10% and 90% points. Its count includes its share of the bonds, so a formally empty shell has one too.", "r²SCAN puts Gd's filled 4f states about 3 eV too high, and its empty ones too low.", "Energies are from the Fermi level, and states are counted down to −12 eV, or −17 for Gd 5d, Ga 4s and Ga 4p. A shell may have gaps between its marks, so its centre is a mean and needn't be a level. Weight in a distant band can pull a mark far out, and the centre too.", "Densities of states are of both spins, and are converged to about 5%, except beside narrow peaks and in dips. Those at the Fermi level are averaged over about 0.1 eV, so beside a steep edge they take in its tail.", "The rest of the states lies in shells that aren't named, such as most elements' outer s, or in no orbital, as between the atoms. Most metals' empty p shells aren't projected on, so their neighbours' counts and shares take in part of that weight.", "The d shell of Gd is wide enough to take in part of the neighbours' states, so its weight in the filled states and at the Fermi level can be too high.", "These states are calculated without spin–orbit coupling, which would split Gd 4f.", "The remaining notes are on the crystal's structure and ground state.", "r²SCAN can choose the wrong magnetic order in a metal."], "caution": "The crystal's structure or ground state is in some doubt; see the notes after the results.", "structure": {"cell": {"a": 4.359, "c": 7.366}, "sites": [["Gd", "1a", 0, 0, 0], ["Gd", "1a", 0, 0, 0.4685], ["Cu", "1b", "1/3", "2/3", 0.2031], ["Ga", "1b", "1/3", "2/3", 0.7762], ["Ga", "1c", "2/3", "1/3", 0.2508], ["Ga", "1c", "2/3", "1/3", 0.6901]], "relaxed_in": "r²SCAN", "starting_structure": "a calculated one, made by putting other elements into a structure from the Materials Project or the Crystallography Open Database and relaxing it with the learned potential PET-OMat"}, "values": {"filled_shells": {"Gd 5d": {"electrons_per_atom": 2.2, "centre_eV": -2.48, "lower_mark_eV": -6.8, "upper_mark_eV": -0.5}, "Gd 4f": {"electrons_per_atom": 7.0, "centre_eV": -5.41, "lower_mark_eV": -5.5, "upper_mark_eV": -5.3}, "Cu 3d": {"electrons_per_atom": 9.7, "centre_eV": -3.2, "lower_mark_eV": -3.7, "upper_mark_eV": -2.5}, "Ga 4s": {"electrons_per_atom": 1.1, "centre_eV": -6.73, "lower_mark_eV": -8.9, "upper_mark_eV": -3.1}, "Ga 4p": {"electrons_per_atom": 2.3, "centre_eV": -2.57, "lower_mark_eV": -6.5, "upper_mark_eV": -0.7}}, "states_at_the_fermi_level_per_eV_per_atom": 0.16, "mean_states_per_eV_per_atom_in_ranges_from_the_fermi_level": {"−1.5 to 0 eV": 0.51, "−0.3 to 0 eV": 0.17, "0 to 0.3 eV": 0.27, "0 to 1.5 eV": 0.56}, "shares_at_the_fermi_level_percent": {"Gd 5d": 54, "Ga 4p": 31, "Cu 3d": 5, "Gd 4f": 3, "Ga 4s": 2, "the rest": 5}, "states_at_the_fermi_level_per_eV_per_atom_of_its_element": {"Gd 5d": 0.26, "Gd 4f": 0.012, "Cu 3d": 0.046, "Ga 4s": 0.007, "Ga 4p": 0.097}}, "ground_state": {"method": "r²SCAN", "program": "our DFT code", "energy_above_hull_meV_per_atom": 6, "magnetic_order": "antiferromagnetic"}, "notes_on_the_results": {"notes": ["Within 1.5 eV of the Fermi level the density of states, per eV and atom and averaged over about 0.1 eV, is highest (2.55) at the upper end of that range. Within 1.5 eV of the Fermi level it is lowest (0.15) at −0.05 eV.", "The remaining notes are on the crystal's structure and ground state.", "Another structure of this formula, one built by analogy with a form of Ho₂NiGa₃, in space group Cm, lies 6 meV per atom below the crystal."]}, "run_times": {"this_property": ["Our DFT code, r²SCAN single point with density of states (12 atoms, 200 k-points, 1,215-point k-mesh for the density of states, spin-polarised): 3.1 min on 16 vCPUs (Intel Xeon)."]}}